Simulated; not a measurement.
{"formula": "BaGa2(P2O7)2", "space_group": "P-1", "property": "spin–orbit splittings at the band edges", "method": {"name": "r²SCAN with spin–orbit coupling", "program": "dft", "known_error": "In our tests on 11 semiconductors with no atom heavier than tellurium, r²SCAN's split-off energies were typically 5% under the measured ones (in Carrier and Wei, arXiv:cond-mat/0403409), while its gaps are usually too narrow, and its spin splittings have had only one test against measurement (Sakano et al., arXiv:1205.3005)."}, "notes": ["The bands, and so the gap, were made self-consistent with spin–orbit coupling, with no atom moved.", "The crystal has an inversion, which with time reversal keeps every level twofold, so no band's spins are split.", "Coordinates of k are in the reciprocal axes of the conventional cell.", "The remaining notes are on the crystal's structure and ground state.", "The gap in r²SCAN is typically 20 to 30% too narrow, by our tests."], "values": {"r²SCAN_gap_without_the_coupling_eV": 5.77, "r²SCAN_gap_with_the_coupling_eV": 5.77, "valence_top_at": "near k = (−0.08, 0.38, 0.42)", "conduction_bottom_at": "Γ", "valence_spin_splitting_meV": 0, "valence_spin_splitting_coefficient_α_eV_Å": 0, "conduction_spin_splitting_meV": 0, "conduction_spin_splitting_coefficient_α_eV_Å": 0}, "structure": {"cell": {"a": 6.104, "b": 6.173, "c": 7.823, "alpha": 96.6, "beta": 101.47, "gamma": 105.29}, "sites": [["Ba", "1a", 0, 0, 0], ["Ga", "2i", 0.3752, 0.6915, 0.2285], ["P", "2i", 0.1827, 0.4641, 0.8071], ["P", "2i", 0.4813, 0.2451, 0.3361], ["O", "2i", 0.0678, 0.6828, 0.2672], ["O", "2i", 0.2157, 0.6416, 0.9695], ["O", "2i", 0.2574, 0.6038, 0.6573], ["O", "2i", 0.3134, 0.3637, 0.2401], ["O", "2i", 0.3338, 0.3047, 0.841], ["O", "2i", 0.4316, 0.0159, 0.2172], ["O", "2i", 0.4672, 0.232, 0.5233]], "relaxed_in": "r²SCAN", "starting_structure": "a guess, made by putting other elements into another crystal's structure, and relaxing or resizing it with learned potentials"}, "ground_state": {"method": "r²SCAN", "program": "dft", "energy_above_hull_meV_per_atom": 0, "magnetic_order": "none"}, "notes_on_the_results": {"notes": ["Without the coupling, neither edge is a threefold level that lies clear of the other bands, so no split-off energy is given."]}, "run_times": {"this_property": ["r²SCAN+SOC single point with band energies (21 atoms, 45 k-points, with a search for the band edges over many further k-points): 26 s on 16 vCPUs (AMD EPYC)."]}}